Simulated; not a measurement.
{"formula": "Sc2CBr2", "space_group": "R-3m", "property": "electric field gradients and quadrupole couplings", "method": {"name": "r²SCAN+rVV10", "program": "dft", "known_error": "In our tests on 74 crystals, 83 quadrupole couplings of various elements lay typically 10% from the measured ones, and within 25% four times in five, though small ones can be far off."}, "notes": ["The gradients are for atoms at rest. Vzz is the tensor's principal value of largest size. A coupling is the size of eQVzz/h, for the isotope's tabulated quadrupole moment Q (Stone, IAEA, INDC(NDS)-0833, 2021)."], "caution": "The crystal's structure or ground state is in some doubt; see the notes after the results.", "structure": {"cell": {"a": 3.504, "c": 28.023}, "sites": [["Sc", "6c", 0, 0, 0.3765], ["C", "3a", 0, 0, 0], ["Br", "6c", 0, 0, 0.225]], "relaxed_in": "r²SCAN+rVV10", "starting_structure": "a calculated one, made by putting other elements into a structure from the Materials Project or the Crystallography Open Database and relaxing it with the learned potential PET-OMat"}, "values": {"sites": {"Sc": {"Vzz_1e21_V_per_m2": 0.3, "asymmetry": 0.0, "isotope": "45Sc", "quadrupole_coupling_size_MHz": 1.61, "highest_NQR_line_MHz": 0.345}, "C": {"Vzz_1e21_V_per_m2": 0.06, "asymmetry": 0.0}, "Br": {"Vzz_1e21_V_per_m2": 6.55, "asymmetry": 0.0, "Vzz_axis": "along c", "isotope": "79Br", "quadrupole_coupling_size_MHz": 48.9, "highest_NQR_line_MHz": 24.4}}}, "ground_state": {"method": "r²SCAN+rVV10", "program": "dft", "energy_above_hull_meV_per_atom": 0, "magnetic_order": "none"}, "notes_on_the_results": {"notes": ["By Löwdin's projections, Br's p orbital along the axis of Vzz holds 1.78 electrons, and the two across it 1.80 each on average. These counts move charge from anions to cations, so they compare only between sites with like neighbours, and to about 0.03 electron. In our tests an imbalance of under 0.2 electron followed the gradient poorly.", "The remaining notes are on the crystal's structure and ground state.", "At its size, the gap in r²SCAN+rVV10 is typically 20 to 40% too narrow, by our tests, and can be under half the real one."]}, "run_times": {"this_property": ["r²SCAN+rVV10 single point with electric field gradients (5 atoms, 432 k-points): 9 s on 4 vCPUs (Intel Xeon).", "r²SCAN+rVV10 single point (5 atoms, 432 k-points): 7 s on 4 vCPUs (Intel Xeon).", "Together these used 64 vCPU-seconds."]}}